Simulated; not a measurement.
{"formula": "LaFeGa6", "space_group": "P4/mmm", "property": "plasma frequency and Fermi velocity", "method": {"name": "r²SCAN", "program": "The DFT code and BoltzTraP2 26.3.1", "known_error": "In our tests on 28 metals, its plasma frequencies missed the measured ones by 13% in the median and were mostly too high, most of all in the magnets Fe and FeSn, at 1.7 and 2.6 times the measured."}, "notes": ["BoltzTraP2 interpolated the bands from 1122 irreducible k-points. The sums over the Fermi surface are at 300 K, without spin–orbit coupling. The plasma frequency is Drude's, unscreened. All electrons are taken to have one mean free path λ, which isn't calculated. Correlations that make electrons heavier are left out.", "These are the figures of the magnetic order that is given, and can change much with that order.", "The remaining notes are on the crystal's structure and ground state.", "r²SCAN puts the magnetic metals Cr, Fe and Co too low in energy beside many of their compounds, so one that has been made can seem unstable, most of all where that element is among its competing phases.", "r²SCAN can give a metal moments that are too large, or that the real one lacks, and can choose the wrong order."], "values": {"plasma_frequency_eV": 4.08, "rms_fermi_velocity_1e5_m_per_s": 6.26, "resistivity_times_mean_free_path_1e-16_ohm_m2": 19.2, "lowest_plasma_frequency_eV": 3.51, "highest_plasma_frequency_eV": 4.34, "resistivity_times_mean_free_path_along_best_axis_1e-16_ohm_m2": 17.0, "resistivity_times_mean_free_path_along_worst_axis_1e-16_ohm_m2": 25.6}, "structure": {"cell": {"a": 4.32, "c": 7.935}, "sites": [["La", "1a", 0, 0, 0], ["Fe", "1b", 0, 0, 0.5], ["Ga", "2h", 0.5, 0.5, 0.1527], ["Ga", "4i", 0, 0.5, 0.3342]], "relaxed_in": "r²SCAN", "starting_structure": "a calculated one from the Open Quantum Materials Database"}, "ground_state": {"method": "r²SCAN", "program": "dft", "energy_above_hull_meV_per_atom": 16, "magnetic_order": "antiferromagnetic"}, "notes_on_the_results": {"notes": ["The plasma frequency is 4.34 eV in the ab plane and 3.51 along c, with a root mean square of 4.08. On their own k-mesh, these sums have 0.30 states per eV and atom at the Fermi level.", "The resistivity times λ is 17.0 × 10⁻¹⁶ Ω m² in the ab plane and 25.6 along c, with a harmonic mean of 19.2."]}, "run_times": {"this_property": ["r²SCAN single point with band energies, 10 runs (16 atoms, 288 k-points, spin-polarised): from 21 s (bands at 39 k-points) to 78 s (bands at 561 k-points) on 16 vCPUs (AMD EPYC), summing to 9.2 min.", "BoltzTraP2, band interpolation and Boltzmann transport, 5 runs (16 atoms, 16 bands): from 6 s (39 irreducible k-points) to 15 s (1,122 irreducible k-points) on 4 vCPUs (AMD EPYC), summing to 48 s.", "Together these used 2.5 vCPU-hours."]}}